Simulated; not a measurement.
{"material": "amorphous Si₆₃Li₂₅Na₁₂ oxide", "nominal_atomic_percent": {"Li": 10.22, "Na": 4.91, "O": 59.1, "Si": 25.77}, "how_its_cells_were_made": "The learned potential PET-MAD-S 1.6 cooled 6 melts of about 100 atoms (starting temperature 3900 to 4300 K) at 110 to 120 K/ps, with its pressure corrected to DFT's, to 45% of their starting temperature, and then to 300 K in a few ps. VASP, in r²SCAN+rVV10 without spin, then relaxed each glass's atoms and volume at 0 K. Springs kept the hot anions from pairing. So fast a quench leaves more disorder than a real glass has, and the composition may really crystallise or unmix.", "cells": 6, "density": {"method": "The volume that VASP's r²SCAN+rVV10 gave after the learned potential's quench.", "known_error": "It was 4% from the measured density (root mean square) in 45 oxide glasses and dense films.", "g_per_cm3": 2.3}, "thermal_conductivity": {"method": "Calculated by the harmonic theory of Allen and Feldman, in r²SCAN+rVV10 without spin, by our plane-wave PAW DFT code. That relaxed each cell's atoms again at its volume, to 0.003 eV/Å, and found its force constants by perturbation theory, at 500 eV and Γ. They were interpolated to 4×4×4 wavevectors, with the long-ranged forces of the Born charges. A mode's diffusivity sums its couplings to the others by the heat flux, and we gave that sum's delta function a Gaussian's standard deviation of 1.3 to 1.5 meV, which is four spacings of the lower half of the modes. The modes have Bose–Einstein statistics, and the structure is frozen at every temperature. Anharmonicity, the long free paths of sound waves, any electrons' heat and a film's interfaces are left out.", "known_error": "It usually reads low, and it failed its check on films. For about 55 bulk oxide glasses at room temperature, it gave a median 0.8 of the measured value, and 0.65 to 1.1 for eight in ten. About a quarter of those were measured as diffusivities, which we multiplied by our own heat capacities. For 19 oxide and nitride films the median was 0.8 too, but that range was 0.5 to 1.6, and it predicted the changes between one laboratory's films no better than assuming none. In–Zn and In–Ga–Zn oxides read 0.45 to 0.75, and no oxide of Hf or Zr could be checked. Other temperatures are nearly unchecked, and the cold values can be much lower still, as Si₃N₄'s was at 100 K.", "numerical_tests": "In tests on three to fourteen oxide cells each, other k-points, a higher cutoff or HSE06 moved the value at 300 K by under 2%. Twice the atoms moved Al₂O₃'s by 2%, and SiO₂'s by −1 ± 8%. VASP's force constants, with our own sum, agreed within 3% in two cells.", "cautions": ["Some of these results are doubtful; see the notes after them."], "at_300_k_w_per_m_k": 0.925, "its_standard_error_over_the_cells": 0.04, "by_cell_at_300_k_w_per_m_k": {"1": 0.979, "2": 0.798, "3": 0.919, "4": 1.03, "5": 0.84, "6": 0.984}, "thermal_diffusivity_at_300_k_mm2_per_s": 0.47, "by_temperature_w_per_m_k": {"100 K": 0.461, "150 K": 0.643, "200 K": 0.769, "250 K": 0.859, "300 K": 0.925, "400 K": 1.01, "500 K": 1.07, "600 K": 1.11}, "notes_on_the_results": {"cautions": ["In cell 4, some interpolated modes away from Γ are imaginary, and are left out."]}}, "minimum_thermal_conductivity": {"method": "Cahill and Pohl's formula, for comparison, with the speeds of sound from Voigt's averages of VASP's r²SCAN+rVV10 elastic constants. For those a learned potential proposed how the ions follow a strain.", "known_error": "For about 75 oxides and nitrides, the value at 300 K was a median 1.0 times the measured one, and 0.7 to 1.6 for eight in ten. Such cells' Young's moduli average about a fifth under the measured ones, so the speeds are probably a tenth low.", "longitudinal_and_transverse_speeds_km_per_s": [5.61, 3.36], "at_300_k_w_per_m_k": 1.1, "at_high_temperature_w_per_m_k": 1.2}, "thermodynamics": {"method": "Our harmonic sums over the same r²SCAN+rVV10 modes of our DFT code, at constant volume.", "known_error": "They weren't checked against measurements. They leave out anharmonicity, expansion, the glass transition and the configurational entropy.", "heat_capacity_j_per_g_k": {"100 K": 0.318, "150 K": 0.495, "200 K": 0.64, "250 K": 0.757, "300 K": 0.853, "400 K": 0.995, "500 K": 1.09, "600 K": 1.15}, "vibrational_entropy_at_300_k_j_per_k_and_mole_of_atoms": 15.5, "zero_point_energy_mev_per_atom": 94.9}, "vibrations": {"method": "Our sums over the same harmonic r²SCAN+rVV10 modes and Allen–Feldman diffusivities of our DFT code, with the cells pooled. A participation ratio is 1 where all atoms share a mode's energy equally.", "known_error": "They weren't checked against measurements. In four cells of various glasses, VASP's wavenumbers agreed within about 5 cm⁻¹ (root mean square). So small a cell describes the lowest band poorly, and overstates a localised mode's participation ratio.", "columns": ["per cent of the modes", "their mean diffusivity in mm²/s", "per cent of the conductivity at 300 K", "their mean participation ratio at Γ", "per cent of the infrared intensity at Γ, by the Born charges of every cell"], "by_wavenumber_per_cm": {"0 to 100": [6.5, 0.836, 18.1, 0.35, 0.4], "100 to 200": [13.3, 0.635, 27.1, 0.39, 1.5], "200 to 300": [13.6, 0.51, 20.7, 0.41, 2.7], "300 to 400": [13.4, 0.415, 14.9, 0.45, 4.8], "400 to 500": [12.6, 0.337, 9.9, 0.46, 12.1], "500 to 600": [6.6, 0.255, 3.3, 0.31, 5.3], "600 to 700": [5.5, 0.243, 2.1, 0.27, 3.8], "700 to 800": [5.9, 0.223, 1.7, 0.25, 4.9], "800 to 900": [3.3, 0.102, 0.4, 0.17, 4.2], "900 to 1000": [4.5, 0.102, 0.3, 0.1, 21.6], "1000 to 1100": [8.6, 0.204, 1.0, 0.21, 28.0], "1100 to 1200": [5.7, 0.264, 0.6, 0.17, 9.5], "1200 to 1300": [0.6, 0.159, 0.0, 0.03, 1.3]}}, "dielectric_response": {"method": "Perturbation theory in r²SCAN+rVV10 by our DFT code, on a shifted 2×2×2 mesh, with the ions' part from the harmonic modes at Γ. One soft mode can dominate that part in a cell, so these are medians over every cell.", "known_error": "These weren't themselves checked against measurements. In 356 oxide cells both constants were a median 2% above those of a method in VASP, whose static constant erred by about 25% against measured oxides. That one was 1.6 to 1.8 times too high for five of nine films with much La or Zr, and only 0.4 to 0.6 of the four highest measured constants, those of Nb₂O₅, SrTa₂O₆, LaLuO₃ and a bismuth borate.", "electronic_dielectric_constant": 2.25, "static_dielectric_constant": 5.51, "mean_born_charges_e": {"Li": 1.02, "Na": 1.07, "O": -1.62, "Si": 3.1}}, "run_times": ["r²SCAN+rVV10 relaxation, perturbation theory with a field and Allen–Feldman sums in our DFT code, 6 runs (96 to 102 atoms): 359 to 605 s each on 16 vCPUs (AMD EPYC)."]}